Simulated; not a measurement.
{"formula": "Nb3GaC2", "space_group": "P6_3/mmc", "property": "plasma frequency and Fermi velocity", "method": {"name": "r²SCAN", "program": "The DFT code and BoltzTraP2 26.3.1", "known_error": "In our tests on 28 metals, its plasma frequencies missed the measured ones by 13% in the median and were mostly too high, most of all in the magnets Fe and FeSn, at 1.7 and 2.6 times the measured."}, "notes": ["BoltzTraP2 interpolated the bands from 644 irreducible k-points. The sums over the Fermi surface are at 300 K, without spin–orbit coupling. The plasma frequency is Drude's, unscreened. All electrons are taken to have one mean free path λ, which isn't calculated. Correlations that make electrons heavier are left out."], "structure": {"cell": {"a": 3.122, "c": 18.967}, "sites": [["Nb", "2a", 0, 0, 0], ["Nb", "4f", "1/3", "2/3", 0.1348], ["Ga", "2b", 0, 0, 0.25], ["C", "4f", "1/3", "2/3", 0.5696]], "relaxed_in": "r²SCAN", "starting_structure": "a calculated one from the Open Quantum Materials Database"}, "values": {"plasma_frequency_eV": 2.46, "rms_fermi_velocity_1e5_m_per_s": 3.38, "resistivity_times_mean_free_path_1e-16_ohm_m2": 30.3, "lowest_plasma_frequency_eV": 1.9, "highest_plasma_frequency_eV": 2.7, "resistivity_times_mean_free_path_along_best_axis_1e-16_ohm_m2": 25.2, "resistivity_times_mean_free_path_along_worst_axis_1e-16_ohm_m2": 50.3}, "ground_state": {"method": "r²SCAN", "program": "dft", "energy_above_hull_meV_per_atom": 0, "magnetic_order": "none"}, "notes_on_the_results": {"notes": ["The plasma frequency is 2.70 eV in the ab plane and 1.90 along c, with a root mean square of 2.46. On their own k-mesh, these sums have 0.27 states per eV and atom at the Fermi level.", "The resistivity times λ is 25.2 × 10⁻¹⁶ Ω m² in the ab plane and 50.3 along c, with a harmonic mean of 30.3."]}, "run_times": {"this_property": ["r²SCAN single point with band energies (12 atoms, 507 k-points, bands at 54 k-points): 13 s on 4 vCPUs (AMD EPYC).", "r²SCAN single point with band energies, 6 runs (12 atoms, 507 k-points): from 9 s (bands at 255 k-points) to 17 s (bands at 644 k-points) on 16 vCPUs (AMD EPYC), summing to 74 s.", "BoltzTraP2, band interpolation and Boltzmann transport, 4 runs (12 atoms, 6 bands): from 3 s (54 irreducible k-points) to 5 s (644 irreducible k-points) on 4 vCPUs (AMD EPYC), summing to 14 s.", "Together these used 22 vCPU-minutes."]}}